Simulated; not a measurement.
{"formula": "LaNiRhGa2", "space_group": "P4/nmm", "property": "orbital make-up of the electronic states", "method": {"name": "r²SCAN, with Löwdin's projections of the states", "program": "our DFT code", "known_error": "In our tests on 61 crystals, our DFT code and VASP agreed within 0.05 eV on a centre and 1 point on a share nine times in ten, but another choice of orbitals often changes a share by 10 to 60% of itself, and typically moves a centre by 0.1 eV, or by 0.3 for an early metal's d and 0.7 for a metal's p."}, "notes": ["Our DFT code projects the states on free atoms' orbitals, made orthogonal by Löwdin's method, and our own script averages over energy, so counts and shares are approximate.", "A shell's centre is the mean energy of the middle 80% of its filled states, over all its element's atoms, and its marks are the means around their 10% and 90% points. Its count includes its share of the bonds, so a formally empty shell has one too.", "Energies are from the Fermi level, and states are counted down to −12 eV, or −17 for La 5d, Ga 4s and Ga 4p. A shell may have gaps between its marks, so its centre is a mean and needn't be a level. Weight in a distant band can pull a mark far out, and the centre too.", "Densities of states are of both spins, and are converged to about 5%, except beside narrow peaks and in dips. Those at the Fermi level are averaged over about 0.1 eV, so beside a steep edge they take in its tail.", "The rest of the states lies in shells that aren't named, such as most elements' outer s, or in no orbital, as between the atoms. Most metals' empty p shells aren't projected on, so their neighbours' counts and shares take in part of that weight.", "The d shell of La is wide enough to take in part of the neighbours' states, so its weight in the filled states and at the Fermi level can be too high.", "The f shell of La is empty in the free atom, so its count is mixed in from other states, and its weight in the filled states and at the Fermi level depends much on the projection."], "structure": {"origin_choice": 2, "cell": {"a": 4.296, "c": 9.724}, "sites": [["La", "2c", 0.25, 0.25, 0.2457], ["Ni", "2c", 0.25, 0.25, 0.6216], ["Rh", "2a", 0.75, 0.25, 0], ["Ga", "2b", 0.75, 0.25, 0.5], ["Ga", "2c", 0.25, 0.25, 0.8696]], "relaxed_in": "r²SCAN", "starting_structure": "a calculated one from the Open Quantum Materials Database"}, "values": {"filled_shells": {"La 5d": {"electrons_per_atom": 2.1, "centre_eV": -2.71, "lower_mark_eV": -6.9, "upper_mark_eV": -0.3}, "La 4f": {"electrons_per_atom": 0.2, "centre_eV": -1.75, "lower_mark_eV": -4.3, "upper_mark_eV": -0.3}, "Ni 3d": {"electrons_per_atom": 8.9, "centre_eV": -1.77, "lower_mark_eV": -2.8, "upper_mark_eV": -1.0}, "Rh 4d": {"electrons_per_atom": 8.4, "centre_eV": -2.51, "lower_mark_eV": -4.2, "upper_mark_eV": -1.3}, "Ga 4s": {"electrons_per_atom": 1.2, "centre_eV": -6.59, "lower_mark_eV": -8.3, "upper_mark_eV": -2.5}, "Ga 4p": {"electrons_per_atom": 2.2, "centre_eV": -2.77, "lower_mark_eV": -6.8, "upper_mark_eV": -0.4}}, "states_at_the_fermi_level_per_eV_per_atom": 0.47, "mean_states_per_eV_per_atom_in_ranges_from_the_fermi_level": {"−1.5 to 0 eV": 0.75, "−0.3 to 0 eV": 0.53, "0 to 0.3 eV": 0.49, "0 to 1.5 eV": 0.53}, "shares_at_the_fermi_level_percent": {"Ga 4p": 32, "La 5d": 28, "Ni 3d": 19, "Rh 4d": 9, "La 4f": 3, "Ga 4s": 3, "the rest": 6}, "states_at_the_fermi_level_per_eV_per_atom_of_its_element": {"La 5d": 0.65, "La 4f": 0.066, "Ni 3d": 0.45, "Rh 4d": 0.21, "Ga 4s": 0.033, "Ga 4p": 0.38}}, "ground_state": {"method": "r²SCAN", "program": "our DFT code", "energy_above_hull_meV_per_atom": 0, "magnetic_order": "none"}, "notes_on_the_results": {"notes": ["Within 1.5 eV of the Fermi level the density of states, per eV and atom and averaged over about 0.1 eV, is highest (2.64) at the lower end of that range. Within 1.5 eV of the Fermi level it is lowest (0.36) at the upper end of that range."]}, "run_times": {"this_property": ["Our DFT code, r²SCAN single point with density of states (10 atoms, 256 k-points, 1,575-point k-mesh for the density of states): 16 s on 16 vCPUs (AMD EPYC)."]}}